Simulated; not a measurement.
{"material": "amorphous SiO₂/largely crystalline HfO₂ with an oxide layer of 50% Ca and 50% Na", "family": "dipole layers between amorphous silica and largely crystalline hafnia", "design": {"dopant": "Na", "codopant": "Ca", "share": 50}, "added_cations_1e14_per_cm2": {"Ca": 3.63, "Na": 3.63}, "method": "Learned potentials made this structure. NEP89 quenched the two films, and PET-MAD relaxed them, and then, with every mass set to 25 u, melted the middle of the stack at 5000 K, held it at 3200 K for 4.5 ps, cooled it to 1400 K in 9 ps and then to 100 K, and relaxed it. r²SCAN at 500 eV (PAW, Γ point, dipole correction) then relaxed it for up to 12 steps, towards 0.12 eV/Å. Atoms tagged 0 stayed where the potentials put them, and those tagged 2 moved as one body. The undoped stacks' and crystalline oxides' values were calculated beforehand in the DFT code, with the same PAW files. A threshold shift is the vacuum step of a blank, which is the same stack with a layer of HfO₂, less this stack's.", "check_against_measurements": "This method missed its check: for six elements, differences between mean shifts were 0.32 V off, where 0.25 was allowed and predicting no change gives 0.44. That supports a large change's direction, and not its size. The other quantities are unchecked. No measured shift was compared for Ca. No measured shift was compared for Na.", "limits": "There is no silicon channel, gate metal or fixed charge, and the layer was put at the interface by hand. The potentials have no explicit long-range electrostatics. PET-MAD's energies favour large dipoles more than r²SCAN's do, so it probably exaggerates differences between layers. The slab's free faces can set its gap. The melt's height is fixed by an assumed volume for each oxide, which the added thickness mostly repeats.", "note": "This is one small glass. Its step scatters from glass to glass by 0.6 to 1.2 V, depending on the layer, so only the mean of many is a prediction. A state's shares are as the DFT code divides it among the atoms, and another division would give other shares.", "zero_of_the_shifts": "The blank only adds HfO₂ to HfO₂, which should shift nothing, yet its vacuum step lies 0.26 ± 0.05 V from that of the stack with no layer, for an unknown cause. So the zero of these shifts is unsure by about that much, and those from the blank were mostly more negative than the measured ones.", "threshold_shift_of_all_cells_V": {"mean": -1.185, "standard_error": 0.087, "cells": 128, "mean_from_the_stack_with_no_layer": -0.92}, "r2SCAN": {"vacuum_step_hafnia_less_silica_eV": -0.447, "slab_gap_eV": 4.217, "highest_filled_state_shares": {"O": 0.95, "Si": 0.02, "Hf": 0.01, "Ca": 0.01, "Na": 0.0}, "lowest_empty_state_shares": {"O": 0.66, "Si": 0.19, "Hf": 0.08, "Ca": 0.02, "Na": 0.05}, "threshold_shift_V": -0.843, "largest_force_left_eV_per_angstrom": 0.056, "dopants": {"Ca": {"effective_coordination_number": 5.14, "oxygen_bond_angstrom": 2.35, "share_of_its_oxygens_on_Si": 0.42, "share_of_its_oxygens_on_Hf": 0.68}, "Na": {"effective_coordination_number": 4.69, "oxygen_bond_angstrom": 2.436, "share_of_its_oxygens_on_Si": 0.52, "share_of_its_oxygens_on_Hf": 0.62}}, "Si_O_Si_bridges": 42, "oxygens_on_one_Si": 12, "O_O_bonds": 0}, "structure_from_the_learned_potentials": {"cell_angstrom": [10.5, 10.5, 29.0], "elements": "O Si O Si O O O Si Si Si Si O O O O O O O Si O O O O O O O O Si Si O O O Si Si Si Si O O O O O Si O Si Si O O Si O O O Si Si Si O O Si O O O O O O O O O O Si Si O O Si O O O Hf Hf O O O O Hf Hf O O Hf O O O Hf Hf O Hf O O O O O O Hf Hf Hf O Hf Hf O O O O O O O O O Hf Hf Hf O O O O Hf Hf O O O Hf O O Hf O Hf Hf O Hf O O O O Hf O O O O Ca O O O Na Na O Ca O O Ca Na Ca Na", "tags": "00011100100010000111001100100010110000110000111000011111110011111011111012211122112222122111112111222211121111111112222122222211112121212212222211111111111111", "positions_angstrom": [[5.39, 8.342, 6.076], [2.246, 3.444, 6.159], [2.34, 6.485, 8.143], [2.661, 9.181, 11.454], [8.753, 4.999, 10.834], [5.669, 10.342, 12.689], [1.194, 2.421, 5.442], [0.856, 8.887, 6.658], [7.868, 3.771, 10.111], [4.861, 2.137, 6.774], [2.404, 6.354, 6.514], [0.125, 1.775, 7.767], [9.827, 9.131, 10.495], [1.341, 10.381, 6.22], [5.27, 7.155, 8.391], [6.27, 3.005, 6.786], [5.158, 4.375, 8.634], [3.88, 2.74, 10.708], [2.738, 1.607, 11.038], [5.288, 8.023, 15.458], [3.773, 2.955, 5.867], [7.704, 4.504, 8.67], [7.093, 0.136, 14.922], [1.602, 6.549, 13.809], [3.962, 6.274, 6.146], [1.108, 8.76, 8.255], [2.486, 8.047, 10.33], [6.443, 4.4, 7.639], [5.823, 9.786, 6.689], [7.312, 9.922, 6.1], [7.697, 0.079, 10.646], [1.628, 7.661, 5.919], [4.876, 6.613, 16.106], [8.414, 1.243, 11.512], [0.986, 2.712, 8.747], [5.941, 8.342, 9.247], [6.418, 5.698, 6.647], [5.719, 9.681, 8.318], [3.184, 0.057, 10.787], [1.28, 9.377, 12.298], [4.353, 1.982, 8.325], [0.433, 1.247, 6.263], [5.031, 0.62, 6.216], [8.786, 10.09, 6.653], [10.164, 9.526, 12.09], [5.246, 8.609, 10.635], [3.74, 8.662, 12.589], [1.553, 7.498, 9.157], [9.752, 8.802, 6.39], [9.444, 0.815, 5.801], [1.853, 4.984, 5.824], [0.953, 5.126, 13.675], [10.427, 5.064, 10.552], [5.374, 8.796, 12.247], [9.812, 0.66, 12.136], [2.334, 1.719, 12.571], [6.428, 0.891, 13.669], [6.377, 3.081, 10.347], [0.121, 3.906, 9.394], [8.699, 10.322, 8.268], [7.567, 8.205, 9.488], [6.411, 7.764, 12.801], [5.648, 6.291, 17.566], [0.403, 6.505, 9.897], [1.543, 1.85, 9.976], [2.088, 3.343, 7.758], [0.549, 4.786, 12.028], [8.496, 9.551, 9.666], [4.923, 3.016, 9.518], [8.774, 2.484, 10.544], [7.529, 1.719, 12.774], [5.295, 6.881, 6.789], [5.157, 5.256, 15.283], [7.742, 0.56, 23.554], [7.414, 9.31, 21.741], [4.877, 5.828, 19.44], [5.635, 3.372, 15.729], [6.264, 7.44, 19.893], [10.183, 0.565, 23.503], [4.886, 9.317, 21.544], [1.893, 2.141, 18.133], [2.269, 7.053, 18.168], [1.052, 4.06, 22.03], [2.491, 4.059, 23.556], [4.933, 7.565, 23.503], [8.888, 5.81, 23.13], [8.402, 5.474, 18.465], [7.742, 4.06, 23.558], [2.165, 2.31, 21.742], [0.029, 2.297, 19.035], [7.472, 7.38, 18.047], [3.14, 0.035, 15.426], [9.079, 4.933, 16.354], [10.347, 0.332, 17.768], [2.492, 0.559, 23.556], [0.586, 5.989, 17.636], [5.332, 1.979, 14.241], [0.9, 0.556, 19.995], [7.414, 2.312, 21.742], [3.637, 5.81, 23.131], [3.638, 9.309, 23.129], [6.302, 4.062, 22.031], [1.504, 8.932, 17.731], [10.098, 5.862, 19.391], [0.087, 9.363, 19.187], [2.164, 9.31, 21.741], [3.182, 5.224, 18.67], [3.796, 7.682, 19.334], [9.094, 8.018, 19.019], [6.048, 0.572, 19.933], [3.797, 10.39, 18.227], [0.555, 4.117, 19.881], [7.639, 3.736, 15.805], [10.07, 4.943, 14.593], [6.682, 2.307, 19.184], [1.051, 0.56, 22.03], [8.888, 2.311, 23.131], [10.183, 4.066, 23.5], [10.137, 2.317, 21.546], [8.542, 2.019, 18.979], [7.743, 7.56, 23.555], [1.052, 7.56, 22.028], [8.888, 9.31, 23.13], [2.492, 7.559, 23.554], [10.136, 9.32, 21.544], [10.136, 5.819, 21.544], [5.057, 9.316, 19.336], [5.977, 2.186, 17.37], [10.125, 3.464, 17.31], [1.9, 0.438, 17.101], [2.164, 5.809, 21.741], [2.76, 1.969, 14.525], [6.302, 7.56, 22.03], [0.974, 7.469, 19.867], [6.301, 0.56, 22.029], [6.026, 4.115, 19.85], [7.415, 5.81, 21.744], [10.183, 7.565, 23.5], [3.678, 2.932, 16.028], [3.637, 2.309, 23.132], [4.887, 2.316, 21.547], [4.932, 4.064, 23.502], [4.933, 0.562, 23.502], [4.886, 5.819, 21.546], [1.872, 4.046, 16.85], [3.253, 6.808, 16.405], [1.111, 1.518, 15.494], [9.28, 8.68, 13.072], [8.729, 1.525, 16.515], [8.239, 7.104, 11.664], [6.418, 9.125, 17.869], [2.699, 8.217, 14.6], [1.834, 3.852, 14.221], [8.216, 6.888, 16.254], [7.587, 8.335, 14.589], [3.408, 1.864, 19.729], [5.232, 10.326, 16.321], [10.377, 2.468, 13.614]]}, "structure_after_r2SCAN": {"cell_angstrom": [10.5, 10.5, 29.0], "elements": "O Si O Si O O O Si Si Si Si O O O O O O O Si O O O O O O O O Si Si O O O Si Si Si Si O O O O O Si O Si Si O O Si O O O Si Si Si O O Si O O O O O O O O O O Si Si O O Si O O O Hf Hf O O O O Hf Hf O O Hf O O O Hf Hf O Hf O O O O O O Hf Hf Hf O Hf Hf O O O O O O O O O Hf Hf Hf O O O O Hf Hf O O O Hf O O Hf O Hf Hf O Hf O O O O Hf O O O O Ca O O O Na Na O Ca O O Ca Na Ca Na", "tags": "00011100100010000111001100100010110000110000111000011111110011111011111012211122112222122111112111222211121111111112222122222211112121212212222211111111111111", "positions_angstrom": [[5.39, 8.342, 6.076], [2.246, 3.444, 6.159], [2.34, 6.485, 8.143], [2.654, 9.198, 11.433], [8.733, 4.996, 10.819], [5.627, 10.393, 12.657], [1.194, 2.421, 5.442], [0.856, 8.887, 6.658], [7.872, 3.76, 10.1], [4.861, 2.137, 6.774], [2.404, 6.354, 6.514], [0.125, 1.775, 7.767], [9.822, 9.134, 10.49], [1.341, 10.381, 6.22], [5.27, 7.155, 8.391], [6.27, 3.005, 6.786], [5.158, 4.375, 8.634], [3.873, 2.746, 10.694], [2.734, 1.61, 11.015], [5.12, 8.127, 15.357], [3.773, 2.955, 5.867], [7.704, 4.504, 8.67], [7.006, 0.255, 14.893], [1.516, 6.666, 13.686], [3.962, 6.274, 6.146], [1.108, 8.76, 8.255], [2.481, 8.042, 10.331], [6.443, 4.4, 7.639], [5.823, 9.786, 6.689], [7.312, 9.922, 6.1], [7.681, 0.072, 10.638], [1.628, 7.661, 5.919], [4.693, 6.707, 15.981], [8.4, 1.244, 11.49], [0.986, 2.712, 8.747], [5.941, 8.342, 9.247], [6.418, 5.698, 6.647], [5.719, 9.681, 8.318], [3.186, 0.063, 10.754], [1.271, 9.411, 12.27], [4.353, 1.982, 8.325], [0.433, 1.247, 6.263], [5.031, 0.62, 6.216], [8.786, 10.09, 6.653], [10.15, 9.542, 12.083], [5.237, 8.628, 10.623], [3.723, 8.69, 12.57], [1.553, 7.498, 9.157], [9.752, 8.802, 6.39], [9.444, 0.815, 5.801], [1.853, 4.984, 5.824], [0.904, 5.224, 13.612], [10.403, 5.083, 10.521], [5.354, 8.834, 12.236], [9.788, 0.67, 12.131], [2.292, 1.734, 12.527], [6.362, 0.981, 13.615], [6.38, 3.072, 10.331], [0.121, 3.906, 9.394], [8.699, 10.322, 8.268], [7.566, 8.2, 9.476], [6.406, 7.817, 12.785], [5.432, 6.352, 17.449], [0.378, 6.518, 9.855], [1.542, 1.839, 9.955], [2.088, 3.343, 7.758], [0.519, 4.824, 11.987], [8.489, 9.547, 9.666], [4.925, 3.013, 9.516], [8.776, 2.47, 10.508], [7.497, 1.761, 12.721], [5.295, 6.881, 6.789], [4.986, 5.363, 15.138], [7.458, 0.656, 23.428], [7.13, 9.406, 21.615], [4.615, 5.911, 19.32], [5.525, 3.5, 15.612], [6.009, 7.52, 19.77], [9.899, 0.661, 23.377], [4.601, 9.412, 21.418], [1.687, 2.215, 18.057], [2.028, 7.141, 18.017], [0.767, 4.156, 21.903], [2.207, 4.155, 23.43], [4.648, 7.66, 23.377], [8.604, 5.906, 23.003], [8.181, 5.548, 18.35], [7.458, 4.156, 23.432], [1.88, 2.406, 21.616], [-0.2, 2.39, 18.929], [7.241, 7.448, 17.948], [2.987, 0.131, 15.333], [8.956, 5.06, 16.259], [10.135, 0.419, 17.619], [2.208, 0.655, 23.43], [0.337, 6.061, 17.497], [5.265, 2.088, 14.131], [0.646, 0.629, 19.867], [7.13, 2.407, 21.616], [3.352, 5.905, 23.004], [3.353, 9.404, 23.003], [6.017, 4.157, 21.905], [1.274, 9.011, 17.574], [9.864, 5.964, 19.284], [-0.156, 9.454, 19.04], [1.88, 9.406, 21.615], [2.932, 5.308, 18.531], [3.547, 7.769, 19.182], [8.857, 8.103, 18.905], [5.78, 0.674, 19.796], [3.577, 10.478, 18.106], [0.303, 4.216, 19.757], [7.511, 3.892, 15.636], [10.021, 5.044, 14.527], [6.473, 2.4, 19.089], [0.767, 0.656, 21.904], [8.604, 2.406, 23.005], [9.899, 4.161, 23.374], [9.853, 2.413, 21.419], [8.324, 2.072, 18.913], [7.458, 7.656, 23.429], [0.768, 7.656, 21.902], [8.603, 9.406, 23.004], [2.208, 7.654, 23.428], [9.852, 9.415, 21.418], [9.851, 5.915, 21.418], [4.822, 9.393, 19.219], [5.895, 2.287, 17.232], [9.912, 3.526, 17.21], [1.71, 0.523, 17.007], [1.88, 5.905, 21.615], [2.668, 2.066, 14.472], [6.017, 7.656, 21.904], [0.738, 7.562, 19.725], [6.017, 0.655, 21.903], [5.767, 4.207, 19.714], [7.13, 5.905, 21.617], [9.899, 7.661, 23.374], [3.588, 3.011, 15.973], [3.353, 2.405, 23.005], [4.602, 2.412, 21.421], [4.648, 4.16, 23.376], [4.649, 0.658, 23.376], [4.601, 5.915, 21.42], [1.702, 4.089, 16.771], [3.071, 6.906, 16.282], [0.997, 1.678, 15.421], [9.278, 8.702, 13.078], [8.465, 1.636, 16.458], [8.227, 7.07, 11.744], [6.199, 9.199, 17.765], [2.562, 8.351, 14.532], [1.795, 3.959, 14.141], [8.05, 6.99, 16.168], [7.527, 8.479, 14.57], [3.192, 1.931, 19.632], [5.08, 10.452, 16.238], [10.259, 2.585, 13.652]]}, "run_times": ["melt and quench of 2 cells with the learned potential PET-MAD, 64 runs (158 atoms): 2,185 to 5,118 s each on 4 vCPUs (AMD EPYC, Intel Xeon).", "r²SCAN relaxation, 128 runs (158 atoms): 114 to 1,376 s each on 16 vCPUs (AMD EPYC, Intel Xeon).", "HSE06 single point, 4 runs (158 atoms): 381 to 628 s each on 16 vCPUs (AMD EPYC)."]}